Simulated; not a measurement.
{"film": "porous organosilicate glass (SiCOH) with two methyl groups to three Si", "gas": "HBr", "bond": "Si–CH₃", "reaction": "Si–CH₃ + HBr → Si–Br + CH₄", "method": "Plane-wave PAW DFT in VASP 6.6.1, at Γ, in fixed periodic cells with one molecule and no spin. The learned potential PET-MAD, with D3(BJ), proposed paths from each bond's roomiest sides, chose the bonds that DFT repeats, and chose the optimiser's steps. r²SCAN+rVV10 converged every minimum and saddle on its own forces at 400 eV, and relaxed down both sides of each saddle. Vibrations, and the energies that an outcome or a doubt quotes, are also at those settings. The other energies are single points at those structures, at 600 eV and with harder PAW datasets for most non-metals, in r²SCAN+rVV10, r²SCAN, rev-vdW-DF2 and PBE0-D3(BJ), of which the last three may prefer other structures. The top and the products were also tried as a triplet and with opposed spins, in r²SCAN+rVV10.", "cells": "The film is modelled by 5 periodic cells, with no surface, which were chosen from 12 for a low energy and a wide gap. Each was built from chosen groups, with no dangling bond, by Wooten, Winer and Weaire's bond switching on our own rough springs, at a chosen 1.12 g/cm³ and around a pore about 1 nm wide, so its chemistry is assumed, and a deposited film has more defects. The learned potential PET-MAD-S 1.6 then relaxed each, with or without a brief anneal, and kept whichever of 50 or more local disturbances lowered it, and r²SCAN+rVV10 relaxed it to zero stress. This record uses 3 of them, with their atoms relaxed again in VASP.", "atoms_in_a_cell": {"Si": 27, "C": 18, "O": 45, "H": 54}, "check_against_measurements": "These reactions missed our check against the literature, which is thin, and covers only H₂O and H₂ at Si–O, Ge–O, Si–Si and Si–N. With zero-point energies, r²SCAN+rVV10's lowest energies of reaction were 0.5 to 1.6 eV under four measured enthalpies, in silica, a sodium silicate and amorphous silicon, with one sign right. That mean error of 1.1 eV, or 530% of their size, misses both our first mark of 35% and the looser 0.3 eV that replaced it. Looking afterwards, we found each measured value between our lowest and typical ones, so these quickly made cells' most strained bonds are probably weaker than those that such measurements see. Only two of three measured orders were right, as H₂ came out harder to free from silicon than from its nitride. Two barriers met their mark of 25% on average, which says little: H₂'s release from silicon was 36% too high, and SiO₂'s typical barrier for H₂O matched a value that a model only extrapolates from the growth of cracks.", "known_errors": "In 14 such reactions of small molecules, all four functionals put the top too low against CCSD(T), by 0.16 to 0.23 eV on average (12 to 18%). So their agreement doesn't bound the error, and a rate may be 10³ to 10⁴ times too high at 25 °C, though tunnelling would raise the true one. Their energies of reaction were 0.03 to 0.05 eV off (4 to 8%). At 26 bonds in films, none of them a sulphide or selenide, our second DFT code agreed in r²SCAN+rVV10 to about 0.01 eV (1 to 2%). So did a 2×2×2 mesh, but for In₂O₃ and silicon's Si–Si, where it was 0.05 to 0.08 eV higher (3 to 13%). The search can miss the molecule's lowest pose near a bond, which leaves a barrier too low. The rest is by the learned potential. In a cell twice as wide, tops moved by 0.05 eV on average (3%) and products by 0.08 eV (13%), mostly down. The choice of random bonds leaves a typical value unsure by about 0.2 eV (11% of a top, and 27% of an energy of reaction), and a lowest value depends on these cells' few most strained bonds. In eight cases of silicon's compounds with no metal, a search with twice the effort moved no lowest or median top or energy of reaction by over 0.07 eV (7% of their mean size).", "definitions": "The molecule H–Y splits across one of the film's bonds M–X, to give M–Y and X–H. Here M is Si, X is C, and Y is the molecule's Br. Energies over the free gas include the strain of making room in a cell of fixed volume, which a surface would spare, and which can outweigh the bonds' own energies in a dense film or for a large molecule. The molecule reacts alone, inside the film. A second molecule, a surface, a charge or a radical can lower the barrier greatly. Other reactions, as where H goes to an atom that isn't bonded to M, weren't searched, and may be easier or end lower. These products too may lie lower once they have moved further apart. The top is the path's highest saddle, and the barrier counts from the lowest minimum found before it, which is usually the intact molecule near the bond or bound to M. Its way through the film to that minimum isn't included, and may be the slower step. The potential also proposed other forms of the molecule and of the products near the path's two ends, and the ways between those and the path weren't followed. The energy of reaction is that of the products' lowest form found, with the molecule that leaves taken to the gas. Where the film relaxed lower once the gas was taken away, energies count from that. Rates are for one bond, by harmonic transition-state theory, with no tunnelling or back reaction. Only the molecule, M, X and X's own H vibrate, none more softly than 60 cm⁻¹. A prefactor goes with the barrier as given, and so holds the zero-point term. The rate at 1 bar is the rate once there times the chance that a molecule is there, in equilibrium with an ideal gas, and free energies have each gas at 1 bar. The film needn't last at these temperatures.", "search": "The cells have 54 such bonds. The potential searched 24 at random, and 24 more whose tops or products were their cell's lowest in a quicker look at the rest. At the random ones it found a saddle at 24. Those counts aren't DFT's.", "summary_eV": {"the lowest top over the free gas": {"r²SCAN+rVV10": 1.24, "r²SCAN": 1.45, "rev-vdW-DF2": 1.26, "PBE0-D3(BJ)": 1.28}, "the barrier at the bond with the lowest top": {"r²SCAN+rVV10": 1.66, "r²SCAN": 1.67, "rev-vdW-DF2": 1.69, "PBE0-D3(BJ)": 1.73}, "the lowest energy of reaction": {"r²SCAN+rVV10": -1.05, "r²SCAN": -1.04, "rev-vdW-DF2": -0.99, "PBE0-D3(BJ)": -1.04}, "a typical top over the free gas": {"r²SCAN+rVV10": 1.5, "r²SCAN": 1.74, "rev-vdW-DF2": 1.53, "PBE0-D3(BJ)": 1.57, "note": "It's over 3 bonds."}, "a typical barrier": {"r²SCAN+rVV10": 1.87, "r²SCAN": 1.94, "rev-vdW-DF2": 1.9, "PBE0-D3(BJ)": 1.96, "note": "It's over 3 bonds."}, "a typical energy of reaction": {"r²SCAN+rVV10": -0.99, "r²SCAN": -0.97, "rev-vdW-DF2": -0.92, "PBE0-D3(BJ)": -0.97, "note": "It's over 3 bonds."}}, "methods_agree_on": {"the sign of the lowest energy of reaction": true, "the sign of a typical energy of reaction": true, "the order of the bonds' tops": true, "the order of their energies of reaction": true}, "bonds": [{"cell": 1, "atoms_M_and_X": [3, 42], "chosen_for": "being typical", "outcome": "The path has one saddle.", "over_the_free_gas_and_the_bare_film_eV": {"before the top": {"r²SCAN+rVV10": -0.39, "r²SCAN": -0.21, "rev-vdW-DF2": -0.39, "PBE0-D3(BJ)": -0.41}, "top": {"r²SCAN+rVV10": 1.44, "r²SCAN": 1.71, "rev-vdW-DF2": 1.51, "PBE0-D3(BJ)": 1.53}, "products": {"r²SCAN+rVV10": -1.03, "r²SCAN": -1.0, "rev-vdW-DF2": -0.95, "PBE0-D3(BJ)": -1.01}}, "barrier_eV": {"r²SCAN+rVV10": 1.82, "r²SCAN": 1.92, "rev-vdW-DF2": 1.9, "PBE0-D3(BJ)": 1.95}, "r²SCAN+rVV10": {"zero-point_energies_to_add_eV": {"before the top": 0.05, "top": 0.1, "products": 0.08}, "top's_imaginary_wavenumber_with_the_rest_of_the_film_held_per_cm": 113, "bare_film": {"M's_neighbours_Å": "O 1.61, O 1.63, O 1.63, C 1.84", "X's_neighbours_Å": "H 1.10, H 1.10, H 1.10, Si 1.84", "angles_at_X_from_M_degrees": [110, 111, 112], "distances_Å": {"M–X": 1.84}, "Bader_charges": {"M": 3.16, "X": -0.73}, "gap_at_Γ_eV": {"r²SCAN+rVV10": 6.24, "PBE0-D3(BJ)": 7.77}}, "before the top": {"distances_Å": {"M–X": 1.84, "M–Y": 5.27, "Y–H": 1.45, "X–H": 3.99}, "Bader_charges": {"M": 3.16, "X": -0.77, "Y": -0.24, "H": 0.22}, "Y's_neighbours_Å": "H 1.45", "gap_at_Γ_eV": {"r²SCAN+rVV10": 6.2, "PBE0-D3(BJ)": 7.68}}, "top": {"distances_Å": {"M–X": 2.42, "M–Y": 2.99, "Y–H": 2.18, "X–H": 1.15}, "Bader_charges": {"M": 3.14, "X": -0.25, "Y": -0.69, "H": -0.09}, "gap_at_Γ_eV": {"r²SCAN+rVV10": 3.76, "PBE0-D3(BJ)": 5.3}}, "products": {"distances_Å": {"M–Y": 2.21}, "Bader_charges": {"M": 3.16, "Y": -0.72}, "Y's_neighbours_Å": "Si 2.21", "gap_at_Γ_eV": {"r²SCAN+rVV10": 6.2, "PBE0-D3(BJ)": 7.57}}, "atoms_about_M_at_the_top_Å": "Si(M) 0.00 0.00 0.00; O -0.09 -1.53 -0.35; O -0.26 1.15 -1.05; O -1.05 0.24 1.19; H(H) 1.69 0.24 0.63; C(X) 1.59 0.49 1.75; H 1.09 -0.26 2.36; H 1.21 1.49 1.92; Br(Y) 2.72 -0.20 -1.23; H 2.67 0.46 1.89; H 4.64 0.70 0.52; H 1.59 0.73 4.60", "rates": {"25 °C": {"log10_prefactor_per_s": 11.6, "log10_rate_once_there_per_s": -19.2, "log10_rate_at_1_bar_per_s": -20.5, "its_range_over_the_methods": [-25.2, -20.5], "free_energy_of_reaction_eV": -0.91}, "400 °C": {"log10_prefactor_per_s": 12.2, "log10_rate_once_there_per_s": -1.5, "log10_rate_at_1_bar_per_s": -5.9, "its_range_over_the_methods": [-8.0, -5.9], "free_energy_of_reaction_eV": -0.87}, "900 °C": {"log10_prefactor_per_s": 12.3, "log10_rate_once_there_per_s": 4.5, "log10_rate_at_1_bar_per_s": -0.9, "its_range_over_the_methods": [-2.1, -0.9], "free_energy_of_reaction_eV": -0.78}}}}, {"cell": 1, "atoms_M_and_X": [7, 39], "chosen_for": "being typical", "outcome": "The path has one saddle.", "over_the_free_gas_and_the_bare_film_eV": {"before the top": {"r²SCAN+rVV10": -0.38, "r²SCAN": -0.23, "rev-vdW-DF2": -0.39, "PBE0-D3(BJ)": -0.41}, "top": {"r²SCAN+rVV10": 1.47, "r²SCAN": 1.67, "rev-vdW-DF2": 1.49, "PBE0-D3(BJ)": 1.51}, "products": {"r²SCAN+rVV10": -0.97, "r²SCAN": -0.95, "rev-vdW-DF2": -0.9, "PBE0-D3(BJ)": -0.95}}, "barrier_eV": {"r²SCAN+rVV10": 1.86, "r²SCAN": 1.89, "rev-vdW-DF2": 1.88, "PBE0-D3(BJ)": 1.91}, "r²SCAN+rVV10": {"zero-point_energies_to_add_eV": {"before the top": 0.05, "top": 0.07, "products": 0.08}, "top's_imaginary_wavenumber_with_the_rest_of_the_film_held_per_cm": 205, "bare_film": {"M's_neighbours_Å": "O 1.63, O 1.63, O 1.63, C 1.84", "X's_neighbours_Å": "H 1.09, H 1.09, H 1.09, Si 1.84", "angles_at_X_from_M_degrees": [110, 111, 111], "distances_Å": {"M–X": 1.84}, "Bader_charges": {"M": 3.15, "X": -0.77}, "gap_at_Γ_eV": {"r²SCAN+rVV10": 6.24, "PBE0-D3(BJ)": 7.77}}, "before the top": {"distances_Å": {"M–X": 1.83, "M–Y": 4.23, "Y–H": 1.45, "X–H": 3.08}, "Bader_charges": {"M": 3.14, "X": -0.82, "Y": -0.26, "H": 0.24}, "Y's_neighbours_Å": "H 1.45", "gap_at_Γ_eV": {"r²SCAN+rVV10": 6.12, "PBE0-D3(BJ)": 7.57}}, "top": {"distances_Å": {"M–X": 2.23, "M–Y": 2.91, "Y–H": 2.07, "X–H": 1.19}, "Bader_charges": {"M": 3.16, "X": -0.41, "Y": -0.68, "H": -0.01}, "gap_at_Γ_eV": {"r²SCAN+rVV10": 4.25, "PBE0-D3(BJ)": 5.67}}, "products": {"distances_Å": {"M–Y": 2.2}, "Bader_charges": {"M": 3.15, "Y": -0.71}, "Y's_neighbours_Å": "Si 2.20", "gap_at_Γ_eV": {"r²SCAN+rVV10": 6.1, "PBE0-D3(BJ)": 7.48}}, "atoms_about_M_at_the_top_Å": "Si(M) 0.00 0.00 0.00; O -0.55 -0.10 1.49; O 0.29 1.44 -0.63; O 1.41 -0.81 0.04; H(H) -1.28 -0.65 -1.05; C(X) -0.55 -1.33 -1.71; H 0.31 -0.89 -2.21; H -0.36 -2.31 -1.28; Br(Y) -2.83 0.55 -0.40; H -1.38 -1.38 -2.43; H -2.15 2.94 0.93", "rates": {"25 °C": {"log10_prefactor_per_s": 11.8, "log10_rate_once_there_per_s": -19.6, "log10_rate_at_1_bar_per_s": -21.0, "its_range_over_the_methods": [-24.2, -21.0], "free_energy_of_reaction_eV": -0.86}, "400 °C": {"log10_prefactor_per_s": 12.1, "log10_rate_once_there_per_s": -1.8, "log10_rate_at_1_bar_per_s": -6.3, "its_range_over_the_methods": [-7.8, -6.3], "free_energy_of_reaction_eV": -0.81}, "900 °C": {"log10_prefactor_per_s": 12.1, "log10_rate_once_there_per_s": 4.2, "log10_rate_at_1_bar_per_s": -1.2, "its_range_over_the_methods": [-2.1, -1.2], "free_energy_of_reaction_eV": -0.72}}}}, {"cell": 1, "atoms_M_and_X": [20, 44], "chosen_for": "a low top", "outcome": "The path has one saddle.", "over_the_free_gas_and_the_bare_film_eV": {"before the top": {"r²SCAN+rVV10": -0.4, "r²SCAN": -0.21, "rev-vdW-DF2": -0.4, "PBE0-D3(BJ)": -0.44}, "top": {"r²SCAN+rVV10": 1.28, "r²SCAN": 1.49, "rev-vdW-DF2": 1.31, "PBE0-D3(BJ)": 1.34}, "products": {"r²SCAN+rVV10": -1.04, "r²SCAN": -1.02, "rev-vdW-DF2": -0.97, "PBE0-D3(BJ)": -1.01}}, "barrier_eV": {"r²SCAN+rVV10": 1.68, "r²SCAN": 1.71, "rev-vdW-DF2": 1.71, "PBE0-D3(BJ)": 1.78}, "r²SCAN+rVV10": {"zero-point_energies_to_add_eV": {"before the top": 0.04, "top": 0.09, "products": 0.08}, "top's_imaginary_wavenumber_with_the_rest_of_the_film_held_per_cm": 160, "bare_film": {"M's_neighbours_Å": "O 1.62, O 1.63, O 1.63, C 1.84", "X's_neighbours_Å": "H 1.09, H 1.10, H 1.10, Si 1.84", "angles_at_X_from_M_degrees": [111, 111, 111], "distances_Å": {"M–X": 1.84}, "Bader_charges": {"M": 3.16, "X": -0.73}, "gap_at_Γ_eV": {"r²SCAN+rVV10": 6.24, "PBE0-D3(BJ)": 7.77}}, "before the top": {"distances_Å": {"M–X": 1.84, "M–Y": 4.13, "Y–H": 1.44, "X–H": 3.92}, "Bader_charges": {"M": 3.15, "X": -0.78, "Y": -0.24, "H": 0.22}, "Y's_neighbours_Å": "H 1.44", "gap_at_Γ_eV": {"r²SCAN+rVV10": 5.87, "PBE0-D3(BJ)": 7.27}}, "top": {"distances_Å": {"M–X": 2.34, "M–Y": 3.0, "Y–H": 2.16, "X–H": 1.17}, "Bader_charges": {"M": 3.15, "X": -0.32, "Y": -0.7, "H": -0.03}, "gap_at_Γ_eV": {"r²SCAN+rVV10": 3.92, "PBE0-D3(BJ)": 5.39}}, "products": {"distances_Å": {"M–Y": 2.22}, "Bader_charges": {"M": 3.15, "Y": -0.72}, "Y's_neighbours_Å": "Si 2.22", "gap_at_Γ_eV": {"r²SCAN+rVV10": 6.12, "PBE0-D3(BJ)": 7.49}}, "atoms_about_M_at_the_top_Å": "Si(M) 0.00 0.00 0.00; O -1.26 0.93 0.20; O 1.03 0.31 -1.17; O 0.83 -0.04 1.38; H(H) -0.69 -1.61 -0.50; C(X) -0.28 -2.30 0.36; H 0.80 -2.42 0.41; H -0.75 -2.14 1.33; Br(Y) -1.65 -0.95 -2.32; H -0.73 -3.16 -0.14; H -4.05 0.34 -1.06; H -1.35 -1.10 -5.28", "rates": {"25 °C": {"log10_prefactor_per_s": 11.7, "log10_rate_once_there_per_s": -16.8, "log10_rate_at_1_bar_per_s": -17.7, "its_range_over_the_methods": [-21.2, -17.7], "free_energy_of_reaction_eV": -0.92}, "400 °C": {"log10_prefactor_per_s": 12.1, "log10_rate_once_there_per_s": -0.5, "log10_rate_at_1_bar_per_s": -4.7, "its_range_over_the_methods": [-6.3, -4.7], "free_energy_of_reaction_eV": -0.88}, "900 °C": {"log10_prefactor_per_s": 12.2, "log10_rate_once_there_per_s": 5.0, "log10_rate_at_1_bar_per_s": -0.2, "its_range_over_the_methods": [-1.1, -0.2], "free_energy_of_reaction_eV": -0.79}}}}, {"cell": 1, "atoms_M_and_X": [22, 38], "chosen_for": "low products", "outcome": "The path has one saddle. The barrier counts from another minimum of the molecule's, which lies 0.10 eV under the path's start. That minimum was found close by in another search, which may not be among these runs.", "over_the_free_gas_and_the_bare_film_eV": {"before the top": {"r²SCAN+rVV10": -0.34, "r²SCAN": -0.17, "rev-vdW-DF2": -0.33, "PBE0-D3(BJ)": -0.37}, "top": {"r²SCAN+rVV10": 1.46, "r²SCAN": 1.67, "rev-vdW-DF2": 1.48, "PBE0-D3(BJ)": 1.55}, "products": {"r²SCAN+rVV10": -1.05, "r²SCAN": -1.04, "rev-vdW-DF2": -0.99, "PBE0-D3(BJ)": -1.04}}, "barrier_eV": {"r²SCAN+rVV10": 1.8, "r²SCAN": 1.84, "rev-vdW-DF2": 1.8, "PBE0-D3(BJ)": 1.92}, "r²SCAN+rVV10": {"zero-point_energies_to_add_eV": {"before the top": 0.05, "top": 0.09, "products": 0.08}, "top's_imaginary_wavenumber_with_the_rest_of_the_film_held_per_cm": 137, "bare_film": {"M's_neighbours_Å": "O 1.62, O 1.62, O 1.63, C 1.84", "X's_neighbours_Å": "H 1.09, H 1.09, H 1.10, Si 1.84", "angles_at_X_from_M_degrees": [110, 111, 111], "distances_Å": {"M–X": 1.84}, "Bader_charges": {"M": 3.16, "X": -0.74}, "gap_at_Γ_eV": {"r²SCAN+rVV10": 6.24, "PBE0-D3(BJ)": 7.77}}, "before the top": {"distances_Å": {"M–X": 1.84, "M–Y": 4.76, "Y–H": 1.45, "X–H": 4.83}, "Bader_charges": {"M": 3.16, "X": -0.77, "Y": -0.25, "H": 0.22}, "Y's_neighbours_Å": "H 1.45", "gap_at_Γ_eV": {"r²SCAN+rVV10": 6.02, "PBE0-D3(BJ)": 7.42}}, "top": {"distances_Å": {"M–X": 2.4, "M–Y": 3.37, "Y–H": 2.25, "X–H": 1.17}, "Bader_charges": {"M": 3.17, "X": -0.22, "Y": -0.74, "H": -0.09}, "gap_at_Γ_eV": {"r²SCAN+rVV10": 3.12, "PBE0-D3(BJ)": 4.63}}, "products": {"distances_Å": {"M–Y": 2.22}, "Bader_charges": {"M": 3.15, "Y": -0.73}, "Y's_neighbours_Å": "Si 2.22", "gap_at_Γ_eV": {"r²SCAN+rVV10": 6.03, "PBE0-D3(BJ)": 7.43}}, "atoms_about_M_at_the_top_Å": "Si(M) 0.00 0.00 0.00; O 1.40 0.70 -0.08; O 0.15 -1.57 0.06; O -1.03 0.64 -1.03; H(H) -0.81 0.42 1.59; C(X) -1.72 -0.31 1.64; H -2.18 -0.75 0.76; H -1.41 -1.06 2.37; H -2.40 0.43 2.07; Br(Y) 0.33 2.05 2.65; H 2.58 0.25 2.77; H 0.55 3.73 0.48", "rates": {"25 °C": {"log10_prefactor_per_s": 11.8, "log10_rate_once_there_per_s": -18.6, "log10_rate_at_1_bar_per_s": -20.7, "its_range_over_the_methods": [-24.3, -20.7], "free_energy_of_reaction_eV": -0.94}, "400 °C": {"log10_prefactor_per_s": 12.3, "log10_rate_once_there_per_s": -1.2, "log10_rate_at_1_bar_per_s": -6.0, "its_range_over_the_methods": [-7.6, -6.0], "free_energy_of_reaction_eV": -0.9}, "900 °C": {"log10_prefactor_per_s": 12.4, "log10_rate_once_there_per_s": 4.7, "log10_rate_at_1_bar_per_s": -0.9, "its_range_over_the_methods": [-1.8, -0.9], "free_energy_of_reaction_eV": -0.81}}}}, {"cell": 2, "atoms_M_and_X": [12, 28], "chosen_for": "being typical", "outcome": "The path has one saddle. The barrier counts from another minimum of the molecule's, which lies 0.03 eV under the path's start.", "over_the_free_gas_and_the_bare_film_eV": {"before the top": {"r²SCAN+rVV10": -0.33, "r²SCAN": -0.16, "rev-vdW-DF2": -0.3, "PBE0-D3(BJ)": -0.35}, "top": {"r²SCAN+rVV10": 1.6, "r²SCAN": 1.83, "rev-vdW-DF2": 1.6, "PBE0-D3(BJ)": 1.67}, "products": {"r²SCAN+rVV10": -0.97, "r²SCAN": -0.95, "rev-vdW-DF2": -0.92, "PBE0-D3(BJ)": -0.95}}, "barrier_eV": {"r²SCAN+rVV10": 1.93, "r²SCAN": 1.99, "rev-vdW-DF2": 1.91, "PBE0-D3(BJ)": 2.02}, "r²SCAN+rVV10": {"zero-point_energies_to_add_eV": {"before the top": 0.05, "top": 0.07, "products": 0.08}, "top's_imaginary_wavenumber_with_the_rest_of_the_film_held_per_cm": 219, "bare_film": {"M's_neighbours_Å": "O 1.62, O 1.63, O 1.63, C 1.84", "X's_neighbours_Å": "H 1.09, H 1.10, H 1.10, Si 1.84", "angles_at_X_from_M_degrees": [110, 110, 112], "distances_Å": {"M–X": 1.84}, "Bader_charges": {"M": 3.16, "X": -0.74}, "gap_at_Γ_eV": {"r²SCAN+rVV10": 6.22, "PBE0-D3(BJ)": 7.7}}, "before the top": {"distances_Å": {"M–X": 1.84, "M–Y": 7.46, "Y–H": 1.44, "X–H": 7.0}, "Bader_charges": {"M": 3.16, "X": -0.73, "Y": -0.22, "H": 0.21}, "Y's_neighbours_Å": "H 1.44", "gap_at_Γ_eV": {"r²SCAN+rVV10": 6.05, "PBE0-D3(BJ)": 7.43}}, "top": {"distances_Å": {"M–X": 2.28, "M–Y": 2.93, "Y–H": 2.05, "X–H": 1.2}, "Bader_charges": {"M": 3.16, "X": -0.36, "Y": -0.66, "H": -0.03}, "gap_at_Γ_eV": {"r²SCAN+rVV10": 4.17, "PBE0-D3(BJ)": 5.64}}, "products": {"distances_Å": {"M–Y": 2.2}, "Bader_charges": {"M": 3.16, "Y": -0.72}, "Y's_neighbours_Å": "Si 2.20", "gap_at_Γ_eV": {"r²SCAN+rVV10": 6.22, "PBE0-D3(BJ)": 7.63}}, "atoms_about_M_at_the_top_Å": "Si(M) 0.00 0.00 0.00; O -1.29 0.79 -0.49; O -0.23 -1.41 0.72; O 0.82 0.92 1.04; H(H) 0.92 -0.36 -1.47; C(X) 1.88 0.32 -1.24; H 1.74 1.40 -1.25; H 2.55 -0.03 -0.46; Br(Y) -0.34 -1.69 -2.38; Si -1.51 -2.07 1.49; H 2.25 -0.02 -2.22; H -2.93 -1.17 -2.67", "rates": {"25 °C": {"log10_prefactor_per_s": 11.9, "log10_rate_once_there_per_s": -20.8, "log10_rate_at_1_bar_per_s": -22.8, "its_range_over_the_methods": [-26.7, -22.8], "free_energy_of_reaction_eV": -0.86}, "400 °C": {"log10_prefactor_per_s": 12.2, "log10_rate_once_there_per_s": -2.3, "log10_rate_at_1_bar_per_s": -7.0, "its_range_over_the_methods": [-8.7, -7.0], "free_energy_of_reaction_eV": -0.82}, "900 °C": {"log10_prefactor_per_s": 12.2, "log10_rate_once_there_per_s": 3.9, "log10_rate_at_1_bar_per_s": -1.5, "its_range_over_the_methods": [-2.5, -1.5], "free_energy_of_reaction_eV": -0.73}}}}, {"cell": 2, "atoms_M_and_X": [24, 44], "chosen_for": "a low top", "outcome": "The path has one saddle. The barrier counts from another minimum of the molecule's, which lies 0.09 eV under the path's start.", "over_the_free_gas_and_the_bare_film_eV": {"before the top": {"r²SCAN+rVV10": -0.42, "r²SCAN": -0.22, "rev-vdW-DF2": -0.44, "PBE0-D3(BJ)": -0.45}, "top": {"r²SCAN+rVV10": 1.24, "r²SCAN": 1.45, "rev-vdW-DF2": 1.26, "PBE0-D3(BJ)": 1.28}, "products": {"r²SCAN+rVV10": -1.04, "r²SCAN": -1.02, "rev-vdW-DF2": -0.98, "PBE0-D3(BJ)": -1.03}}, "barrier_eV": {"r²SCAN+rVV10": 1.66, "r²SCAN": 1.67, "rev-vdW-DF2": 1.69, "PBE0-D3(BJ)": 1.73}, "r²SCAN+rVV10": {"zero-point_energies_to_add_eV": {"before the top": 0.04, "top": 0.08, "products": 0.08}, "top's_imaginary_wavenumber_with_the_rest_of_the_film_held_per_cm": 196, "bare_film": {"M's_neighbours_Å": "O 1.61, O 1.63, O 1.63, C 1.84", "X's_neighbours_Å": "H 1.09, H 1.10, H 1.10, Si 1.84", "angles_at_X_from_M_degrees": [111, 111, 112], "distances_Å": {"M–X": 1.84}, "Bader_charges": {"M": 3.16, "X": -0.78}, "gap_at_Γ_eV": {"r²SCAN+rVV10": 6.22, "PBE0-D3(BJ)": 7.7}}, "before the top": {"distances_Å": {"M–X": 1.84, "M–Y": 4.69, "Y–H": 1.44, "X–H": 5.71}, "Bader_charges": {"M": 3.16, "X": -0.72, "Y": -0.23, "H": 0.22}, "Y's_neighbours_Å": "H 1.44", "gap_at_Γ_eV": {"r²SCAN+rVV10": 6.0, "PBE0-D3(BJ)": 7.35}}, "top": {"distances_Å": {"M–X": 2.28, "M–Y": 3.03, "Y–H": 2.13, "X–H": 1.19}, "Bader_charges": {"M": 3.16, "X": -0.31, "Y": -0.7, "H": 0.0}, "gap_at_Γ_eV": {"r²SCAN+rVV10": 4.16, "PBE0-D3(BJ)": 5.58}}, "products": {"distances_Å": {"M–Y": 2.21}, "Bader_charges": {"M": 3.15, "Y": -0.71}, "Y's_neighbours_Å": "Si 2.21", "gap_at_Γ_eV": {"r²SCAN+rVV10": 6.18, "PBE0-D3(BJ)": 7.53}}, "atoms_about_M_at_the_top_Å": "Si(M) 0.00 0.00 0.00; O 1.12 -1.05 0.34; O 0.23 1.55 0.30; O -0.33 -0.12 -1.57; H(H) -1.34 -0.47 1.15; C(X) -2.01 -1.03 0.35; H -1.57 -1.86 -0.21; H -2.63 -0.39 -0.27; Br(Y) -0.44 0.08 3.00; H -2.59 -1.44 1.18; H -4.43 0.54 1.14", "rates": {"25 °C": {"log10_prefactor_per_s": 11.6, "log10_rate_once_there_per_s": -16.5, "log10_rate_at_1_bar_per_s": -17.1, "its_range_over_the_methods": [-20.5, -17.1], "free_energy_of_reaction_eV": -0.92}, "400 °C": {"log10_prefactor_per_s": 12.0, "log10_rate_once_there_per_s": -0.5, "log10_rate_at_1_bar_per_s": -4.5, "its_range_over_the_methods": [-6.0, -4.5], "free_energy_of_reaction_eV": -0.88}, "900 °C": {"log10_prefactor_per_s": 12.0, "log10_rate_once_there_per_s": 4.9, "log10_rate_at_1_bar_per_s": -0.1, "its_range_over_the_methods": [-1.0, -0.1], "free_energy_of_reaction_eV": -0.78}}}}], "run_times": ["r²SCAN+rVV10 relaxation of the film alone, in VASP, 3 runs (144 atoms): 348 to 541 s each on 16 vCPUs (AMD EPYC).", "a search for the reaction's paths with the learned potential PET-MAD and D3(BJ), 3 runs (146 atoms): 7,468 to 9,436 s each on 8 vCPUs (AMD EPYC).", "r²SCAN+rVV10 search for the saddle and its two sides, in VASP, with the learned potential PET-MAD choosing the steps, 6 runs (146 atoms): 3,356 to 5,235 s each on 16 vCPUs (AMD EPYC, Intel Xeon).", "r²SCAN+rVV10 relaxation of the products, in VASP, with the learned potential PET-MAD choosing the steps, 12 runs (141 atoms): 218 to 786 s each on 16 vCPUs (AMD EPYC, Intel Xeon).", "single points in r²SCAN+rVV10, then rev-vdW-DF2, then r²SCAN, then PBE0-D3(BJ), in VASP, 22 runs (2 to 146 atoms): 166 to 2,463 s each on 16 vCPUs (AMD EPYC, Intel Xeon).", "r²SCAN+rVV10 vibrations of the reacting atoms, by finite differences, in VASP, 24 runs (141 to 146 atoms): 682 to 3,171 s each on 16 vCPUs (AMD EPYC, Intel Xeon).", "r²SCAN+rVV10 single points with no spin, opposed spins and as a triplet, in VASP, 12 runs (141 to 146 atoms): 496 to 1,657 s each on 16 vCPUs (AMD EPYC, Intel Xeon).", "r²SCAN+rVV10 relaxation of the film once the gas is taken out, in VASP, with the learned potential PET-MAD choosing the steps, 6 runs (144 atoms): 404 to 812 s each on 16 vCPUs (AMD EPYC, Intel Xeon).", "r²SCAN+rVV10 relaxation and vibrations of the free gas, in VASP, 2 runs (2 to 5 atoms): 370 to 632 s each on 16 vCPUs (AMD EPYC, Intel Xeon)."]}